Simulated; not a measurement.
{"material": "Pm-3m FeCo(110) on P6₃/mmc RhTe(10-10)", "family": "joints between two conductors", "design": {"substrate": "RhTe", "film": "FeCo", "fit": 1}, "method": "One abrupt interface between two stoichiometric slabs in vacuum, at 0 K, with the film strained to the substrate. Indices are on the axes of each space group's standard setting. Each crystal was relaxed beforehand in r²SCAN+rVV10 in VASP. The learned potential PET-MAD ranked its faces and endings, and with D3 chose the arrangement, and but for magnetic metals and some other magnets set the film's thinning and inner displacements and each slab's far face, which DFT holds as they are. r²SCAN+rVV10 in our DFT code (PAW, 480 eV, dipole correction) relaxed up to 6 Å on each side of the interface, and the same atoms of each slab alone, for up to three pairs of endings. The values are those of the pair with the highest work of separation less the cost of its two cuts, which is the potential's less what the bare slabs gain in DFT.", "check_against_measurements": {"summary": "The works were compared with published values for 30 pairs. The 6 pairs of solid elements, whose values rest on estimated surface energies, were 0.27 J/m² off (root mean square), but the 24 of a metal on a carbide, nitride or boride, mostly measured as liquid drops and then raised by 28% (the median by which the solid metals' calculated surface energies exceed their liquids' measured surface tensions), were 1.3 J/m² too high on average, and their differences hardly beat predicting none (1.15 against 1.26 J/m²). The work functions of 41 faces, nearly all of elements, were 0.31 eV off, and 0.11 eV too low on average. Works between other compounds, and the distance, are unchecked. About a fifth of the library was added after this comparison: most of its magnets, ordered alloys and semimetals, every crystal of over 24 atoms, and those with Pr, Nd or a noble gas.", "properties": {"work of separation": {"bar": "missed, with an error in a change of 1.18 J/m², against a bar of 0.45 and 1.44 for predicting no change", "least_change_taken_as_resolved": "1.45 J/m²"}, "contact potential": {"bar": "missed, with an error in a change of 0.41 eV, against a bar of 0.30 and 0.82 for predicting no change", "least_change_taken_as_resolved": "0.45 eV"}}}, "warnings": ["Nothing tests how far the two crystals would react in time, or whether this interface could be grown. Other faces, endings or oxygen contents can give very different values."], "substrate": {"formula": "RhTe", "space_group": "P6_3/mmc", "lattice_lengths_A": [4.006, 4.006, 5.693], "face": "(10-10)", "cells_in_the_ending": 1, "outer_planes_before_relaxing": "Te, Rh₂ at 1.2 Å, Te at 2.3 Å", "on_the_relaxed_bare_face": "each element's outermost atom lies at a depth of 0.0 Å for Te and 1.2 Å for Rh", "bare_work_function_eV": 4.8}, "film": {"formula": "FeCo", "space_group": "Pm-3m", "lattice_lengths_A": [2.828, 2.828, 2.828], "face": "(110)", "cells_in_the_ending": 1, "outer_planes_before_relaxing": "FeCo, FeCo at 2.0 Å", "on_the_relaxed_bare_face": "each element's outermost atom lies at a depth of 0.0 Å for Fe and 0.1 Å for Co", "note": "The lattice lengths are the unstrained crystal's, and the bare levels the strained film's.", "bare_work_function_eV": 5.01}, "fit": "2 cells of FeCo(110) on 1 of RhTe(10-10), with [1-10] along [1-210], in 22.8 Å² and 40 atoms; the film is strained by +0.7% and +0.2% in the plane and −0.4% along its normal", "values": {"work_of_separation_J_per_m2": 2.34, "shortest_distance_across_A": 2.53, "contact_potential_eV": 0.21}, "standard_errors": {}, "definitions": {"work_of_separation_J_per_m2": "The energy to part the interface into two relaxed slabs, with the film still strained.", "shortest_distance_across_A": "The shortest distance between an atom of the substrate and one of the film.", "contact_potential_eV": "The film's work function less the substrate's, on the bare faces that join."}, "search": ["the learned potential PET-MAD, with D3's dispersion, relaxed 32 placings, and has a work of separation of 2.55 J/m² for this one", "RhTe ends, before relaxing and in one cell of its face, in Te, Rh₂ at 1.2 Å, Te at 2.3 Å", "FeCo ends, before relaxing and in one cell of its face, in FeCo, FeCo at 2.0 Å", "the potential has no spin, and was given Cr in place of Fe and Ni in place of Co", "in the search, ferromagnetic FeCo kept its bulk's structure throughout"], "other_endings": [], "bonding": "shortest distance across 2.53 Å (Fe–Rh, the film's atom first); contacts within 1.17 times their covalent radii and 0.7 Å of both atoms' shortest: Fe–Rh 17.5 per nm² at 2.53–2.69 Å, Co–Te 8.8 per nm² at 2.55 Å, Fe–Te 8.8 per nm² at 2.88–2.89 Å, Co–Rh 17.5 per nm² at 2.97–2.98 Å", "structure": {"cell_A": [[4.006, 0.0, 0.0], [0.0, 5.693, 0.0], [0.0, 0.0, 38.4]], "symbols": "Te Rh Rh Te Te Rh Rh Te Te Rh Rh Te Te Rh Rh Te Fe Co Fe Co Fe Co Fe Co Fe Co Fe Co Fe Co Fe Co Fe Co Fe Co Fe Co Fe Co", "substrate_atoms": 16, "positions_from_the_learned_potential_A": [[4.0, 1.42, 7.13], [2.0, 0.05, 8.37], [2.0, 2.79, 8.37], [4.0, 4.27, 9.33], [2.0, 1.42, 10.6], [4.01, 5.69, 11.68], [0.0, 2.85, 11.68], [2.0, 4.27, 12.86], [0.0, 1.42, 14.01], [2.01, 0.01, 15.18], [2.0, 2.85, 15.18], [0.0, 4.27, 16.24], [2.02, 1.43, 17.5], [0.06, 0.17, 19.22], [0.05, 2.71, 19.22], [2.06, 4.28, 19.24], [2.41, 4.29, 31.27], [0.4, 0.02, 31.27], [0.4, 4.29, 29.28], [2.41, 0.02, 29.28], [2.41, 4.29, 27.29], [0.4, 0.02, 27.29], [0.4, 4.29, 25.29], [2.41, 0.02, 25.29], [2.41, 4.29, 23.3], [0.4, 0.02, 23.3], [0.4, 4.29, 21.31], [2.41, 0.02, 21.31], [2.41, 1.44, 31.27], [0.4, 2.86, 31.27], [0.4, 1.44, 29.28], [2.41, 2.86, 29.28], [2.41, 1.44, 27.29], [0.4, 2.86, 27.29], [0.4, 1.44, 25.29], [2.41, 2.86, 25.29], [2.41, 1.44, 23.3], [0.4, 2.86, 23.3], [0.4, 1.44, 21.31], [2.41, 2.86, 21.31]], "relaxed_positions_A": [[4.0, 1.42, 7.13], [2.0, 0.05, 8.37], [2.0, 2.79, 8.37], [4.0, 4.27, 9.33], [2.0, 1.42, 10.6], [4.01, 5.69, 11.68], [0.0, 2.85, 11.68], [2.0, 4.27, 12.86], [0.0, 1.42, 14.01], [2.0, -0.0, 15.17], [2.01, 2.85, 15.16], [0.0, 4.27, 16.25], [2.03, 1.43, 17.55], [0.06, 0.15, 19.27], [0.06, 2.73, 19.27], [2.07, 4.29, 19.39], [2.06, 4.29, 31.41], [0.06, 0.02, 31.41], [0.06, 4.29, 29.42], [2.06, 0.02, 29.42], [2.06, 4.29, 27.43], [0.06, 0.02, 27.43], [0.06, 4.29, 25.44], [2.06, 0.01, 25.44], [2.06, 4.29, 23.44], [0.06, 0.02, 23.44], [0.05, 4.29, 21.46], [2.06, 0.05, 21.48], [2.06, 1.44, 31.41], [0.06, 2.86, 31.41], [0.06, 1.44, 29.42], [2.06, 2.86, 29.42], [2.06, 1.44, 27.43], [0.06, 2.86, 27.43], [0.06, 1.44, 25.45], [2.06, 2.86, 25.44], [2.06, 1.44, 23.45], [0.06, 2.86, 23.44], [0.05, 1.44, 21.45], [2.06, 2.83, 21.48]], "largest_force_eV_per_A": 0.033}, "run_times": ["structure search with the learned potential PET-MAD and D3 (40 atoms): 93 s on 16 vCPUs (Intel Xeon).", "r²SCAN+rVV10 relaxation of a slab in our DFT code, 3 runs (16 to 40 atoms): 30 to 573 s each on 16 vCPUs (AMD EPYC, Intel Xeon).", "r²SCAN+rVV10 single point of a slab in our DFT code, 3 runs (16 to 40 atoms): 23 to 241 s each on 16 vCPUs (AMD EPYC, Intel Xeon)."]}